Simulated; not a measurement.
{"formula": "Ba16Re6O37", "space_group": "C2/m", "property": "refractive index and optical absorption", "method": {"name": "r²SCAN by independent particles, moved to HSE06's gap, without excitons, local fields, phonons or spin–orbit coupling", "program": "dft", "known_error": "In our tests on 54 crystals with direct gaps over 1.2 eV, it missed the refractive index measured below the gap by 3% on average, while Abbe numbers were about a quarter too high, and absorption near the edge was often only half the measured."}, "notes": ["If p, d or f levels of Re form a band edge, spin–orbit coupling mixes them, which can brighten a weak or forbidden transition, though not one that parity forbids, and can shrink the spread between polarisations.", "The onsets share the error of HSE06's gap. In our tests on 25 oxides of early transition metals to which it gave 2 to 4 eV, HSE06 missed the measured gap, mostly an edge of absorption, by 0.4 eV on average, and was usually too wide.", "Coordinates of k are in the reciprocal axes of the conventional cell.", "The remaining notes are on the crystal's structure and ground state.", "The gap in r²SCAN is typically 20 to 30% too narrow, by our tests."], "structure": {"cell": {"a": 20.68, "b": 5.887, "c": 15.692, "beta": 93.76}, "sites": [["Ba", "2a", 0, 0, 0], ["Ba", "2c", 0, 0, 0.5], ["Ba", "4i", 0.0929, 0, 0.2988], ["Ba", "4i", 0.1816, 0, 0.5439], ["Ba", "4i", 0.2321, 0, 0.8984], ["Ba", "4i", 0.2683, 0, 0.298], ["Ba", "4i", 0.3943, 0, 0.103], ["Ba", "4i", 0.4173, 0, 0.8546], ["Ba", "4i", 0.4578, 0, 0.3619], ["Re", "4i", 0.0797, 0, 0.7637], ["Re", "4i", 0.1731, 0, 0.1069], ["Re", "4i", 0.3589, 0, 0.5747], ["O", "2b", 0, 0.5, 0], ["O", "4i", 0.071, 0, 0.6413], ["O", "4i", 0.0845, 0, 0.1286], ["O", "4i", 0.0904, 0, 0.8812], ["O", "4i", 0.2622, 0, 0.0956], ["O", "4i", 0.3409, 0, 0.4534], ["O", "4i", 0.3932, 0, 0.6842], ["O", "8j", 0.0159, 0.2285, 0.7646], ["O", "8j", 0.0789, 0.2705, 0.4456], ["O", "8j", 0.1432, 0.2273, 0.7586], ["O", "8j", 0.1601, 0.2324, 0.028], ["O", "8j", 0.1851, 0.2229, 0.1948], ["O", "8j", 0.2026, 0.2745, 0.4099]], "relaxed_in": "r²SCAN", "starting_structure": "a calculated one from the Materials Project"}, "values": {"refractive_index_at_long_wavelengths": 2.17, "electronic_permittivity": 4.7, "refractive_index_at_589_nm": 2.27, "refractive_index_at_589_nm_by_polarisation": {"at 33° from a": 2.25, "along b": 2.26, "at 37° from c": 2.29}, "birefringence_at_long_wavelengths": 0.03, "birefringence_at_589_nm": 0.037, "abbe_number": null, "onset_of_direct_absorption_at_1_per_μm_eV": 3.28, "onset_above_band_gap_eV": 0.7, "onset_of_direct_absorption_at_10_per_μm_eV": 3.92, "direct_absorption_at_589_nm_per_μm": 0, "efficiency_of_an_ideal_solar_cell_0.5_μm_thick_by_direct_absorption_percent": 2.1}, "ground_state": {"method": "r²SCAN", "program": "dft", "energy_above_hull_meV_per_atom": 0, "magnetic_order": "none"}, "notes_on_the_results": {"notes": ["Every transition is moved up by 0.89 eV, which makes the least direct gap 2.58 eV, as in HSE06. That is also its band gap.", "The transition across r²SCAN's least direct gap, at the zone-boundary point k = (1, 0, 0), is forbidden or nearly so: its Kane energy 2|p|²/m is under 0.01 eV. The first transition at that point whose mean Kane energy is 1 eV or more lies 1.76 eV higher.", "Direct absorption that is under 1 per μm, but can still matter in a thick piece, begins at the least direct gap of 2.58 eV.", "Some polarisation reaches 1 per μm at 3.13 eV, and at 3.37 eV all of them do, a spread of 0.24 eV. The first polarisation lies at 46° from c and the last at 15° from c, 60° apart. In between, the strongest absorption falls back to 1.1 per μm, at 3.26 eV.", "Up to 10 eV, the mean ε₂, smoothed by 0.1 eV, has a peak of 7.9 at 4.9 eV.", "The mean index rises by 0.0867 from 656 to 486 nm, for an Abbe number of 14.6, which doesn't count, since the crystal absorbs at or near those wavelengths.", "Sunlight (AM1.5G) offers 5.3 mA/cm² above the band gap of 2.58 eV, of which a film 500 nm thick on a mirror, with no reflection at its front, absorbs 1.0. With only the radiative loss of a perfect absorber with that gap, a film's efficiency would be 2.1%."]}, "run_times": {"this_property": ["HSE06 single point with band energies (59 atoms, 9 k-points, bands at 6 k-points): 1.8 min on 32 vCPUs (Intel Xeon).", "r²SCAN single point with independent-particle optics (59 atoms, 24 k-points, 540 bands, k·p interpolation between the k-points): 3.7 min on 16 vCPUs (Intel Xeon).", "r²SCAN single point with independent-particle optics (59 atoms, 24 k-points, 1 k-point for the optics, 197 empty bands): 87 s on 16 vCPUs (Intel Xeon).", "Together these used 2.3 vCPU-hours."]}}